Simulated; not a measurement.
{"formula": "Cu3OF5", "space_group": "P-1", "property": "a calculation that gave no result", "of": {"calculation": "an absorption spectrum", "settings": {"gap": "HSE06", "wavelength": 589, "thickness": 500}}, "method": {"name": "an absorption spectrum, for the crystal as relaxed in r²SCAN", "program": "dft"}, "notes": ["The remaining notes are on the crystal's structure and ground state.", "r²SCAN can choose the wrong magnetic order, or give one to a crystal that really has none."], "caution": "The crystal's structure or ground state is in some doubt; see the notes after the results.", "structure": {"cell": {"a": 5.39, "b": 5.539, "c": 7.609, "alpha": 73.01, "beta": 71.76, "gamma": 70.72}, "sites": [["Cu", "1a", 0, 0, 0], ["Cu", "1b", 0, 0, 0.5], ["Cu", "2i", 0.3074, 0.3766, 0.1681], ["Cu", "2i", 0.3215, 0.3228, 0.6796], ["O", "2i", 0.0152, 0.6698, 0.1513], ["F", "2i", 0.0905, 0.1284, 0.2284], ["F", "2i", 0.2106, 0.2316, 0.4927], ["F", "2i", 0.318, 0.7152, 0.4854], ["F", "2i", 0.379, 0.915, 0.8462], ["F", "2i", 0.4509, 0.4209, 0.8519]], "relaxed_in": "r²SCAN", "starting_structure": "a calculated one from the Materials Project"}, "ground_state": {"method": "r²SCAN", "program": "dft", "energy_above_hull_meV_per_atom": 70, "magnetic_order": "antiferromagnetic"}, "notes_on_the_results": {"notes": ["The electrons settled in another state when the spectrum was calculated.", "The remaining notes are on the crystal's structure and ground state.", "Without a U, the gap in r²SCAN of a compound with moments on an open d shell can be several times too narrow."]}, "run_times": {"this_calculation": ["r²SCAN single point with independent-particle optics (36 atoms, 240 k-points, 289 bands, k·p interpolation between the k-points, spin-polarised): 11 min on 16 vCPUs (Intel Xeon).", "r²SCAN single point with independent-particle optics (36 atoms, 240 k-points, 1 k-point for the optics, 41 empty bands, spin-polarised): 22 min on 16 vCPUs (Intel Xeon).", "Together these used 8.6 vCPU-hours."]}}